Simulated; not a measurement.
{"formula": "In2TeO6", "space_group": "Pnnm", "property": "lattice thermal conductivity", "of": {"temperature_K": 600}, "method": {"name": "the phonons' Boltzmann equation with three-phonon, four-phonon and isotope scattering, and wave-like tunnelling between branches, on forces from r²SCAN", "program": "The DFT code, phono3py 4.13 and FourPhonon 1.3, with our own scripts for the force constants", "known_error": "In our test of r²SCAN near 300 K on 44 crystals that are bonded in three dimensions, it lay typically 13% above single crystals' measured values and 50% above polycrystals', and one in ten was off by a factor of 2."}, "notes": ["The crystal is taken as perfectly ordered, and any mixing of its elements on one kind of site, as in a solid solution, would usually lower the conductivity, and greatly if their masses differ widely.", "The conductivity is a mean over directions, for the perfect lattice as it is at 0 K, whether or not that survives to this temperature.", "The force constants were fitted to the forces in 78 randomly displaced supercells, with Born charges found by perturbation theory with r²SCAN.", "The strongest bonds set the cubic forces' share, which says little of a loosely held atom.", "The carriers' medians are weighted by the heat that each mode carries, and that of the free path needn't be the product of the other two. These medians follow whichever modes still carry the heat, so more scattering can raise them.", "Branches are counted from the lowest at each wavevector.", "The phonons' mesh has 405 wavevectors, and a listed mode's share of the heat is that of all its equivalent wavevectors together. The modes nearest Γ also stand for the longer waves that the mesh misses, so their shares, and those of the lowest frequencies, depend on the mesh.", "Tunnelling between branches is in the conductivity, and is left out of the shares of the heat and of the medians.", "An element's sites are numbered in the order in which the structure lists them.", "Wavevectors q are in the reciprocal axes of the conventional cell.", "The values leave out spin–orbit coupling.", "The remaining notes are on the crystal's structure and ground state.", "The gap of an oxide of Zn, Cd, In or tetravalent Sn in r²SCAN is often half the real one."], "values": {"conductivity_W_per_m_K": 5.6, "conductivity_by_axis_W_per_m_K": {"a": 4.0, "b": 7.2, "c": 5.6}, "isotopically_pure_conductivity_W_per_m_K": 5.6, "conductivity_in_100_nm_grains_W_per_m_K": 3.9, "conductivity_by_axis_within_one_100_nm_grain_W_per_m_K": {"a": 2.5, "b": 5.2, "c": 3.9}, "frequency_below_which_heat_is_carried_in_100_nm_grains_cm-1": {"50%": 73, "90%": 161}, "percent_of_heat_by_the_lowest_three_branches_in_100_nm_grains": 64, "lattice_thermal_diffusivity_mm2_per_s": 2.0, "isochoric_heat_capacity_MJ_per_m3_K": 2.85, "heat_carriers": {"median_free_path_nm": 37, "median_speed_km_per_s": 2.7, "median_lifetime_ps": 11, "percent_of_heat_capacity_that_carries_half_the_heat": 0.8}, "frequency_below_which_heat_is_carried_cm-1": {"50%": 59, "90%": 128}, "percent_of_heat_by_frequency_cm-1": {"0 to 40": 25, "40 to 60": 25, "60 to 80": 18, "80 to 100": 13, "100 to 120": 6, "120 to 140": 4, "140 to 160": 1, "160 to 180": 1, "180 to 200": 1, "over 200": 4}, "percent_of_heat_by_branch": {"1": 27, "2": 24, "3": 23, "4": 7, "5": 8, "6": 1, "7 to 54": 11}, "modes_that_carry_the_most_heat": [{"branch": 3, "at": "q = (1/9, 0, 0)", "equivalent_wavevectors": 2, "frequency_cm-1": 31, "speed_km_per_s": 4.2, "lifetime_ps": 51, "percent_of_heat": 2.7}, {"branch": 3, "at": "q = (1/9, 1/9, 0)", "equivalent_wavevectors": 4, "frequency_cm-1": 54, "speed_km_per_s": 5.7, "lifetime_ps": 15, "percent_of_heat": 2.4}, {"branch": 3, "at": "q = (0, 1/9, 0)", "equivalent_wavevectors": 2, "frequency_cm-1": 45, "speed_km_per_s": 6.5, "lifetime_ps": 20, "percent_of_heat": 2.3}, {"branch": 2, "at": "q = (1/9, 1/9, 1/5)", "equivalent_wavevectors": 8, "frequency_cm-1": 41, "speed_km_per_s": 3.1, "lifetime_ps": 25, "percent_of_heat": 2.3}, {"branch": 1, "at": "q = (1/9, 1/9, 0)", "equivalent_wavevectors": 4, "frequency_cm-1": 27, "speed_km_per_s": 2.6, "lifetime_ps": 62, "percent_of_heat": 2.2}, {"branch": 3, "at": "q = (1/9, 0, 1/5)", "equivalent_wavevectors": 4, "frequency_cm-1": 58, "speed_km_per_s": 5.4, "lifetime_ps": 14, "percent_of_heat": 2.2}, {"branch": 3, "at": "q = (1/9, 1/9, 1/5)", "equivalent_wavevectors": 8, "frequency_cm-1": 70, "speed_km_per_s": 4.6, "lifetime_ps": 11, "percent_of_heat": 2.1}, {"branch": 2, "at": "q = (0, 1/9, 1/5)", "equivalent_wavevectors": 4, "frequency_cm-1": 35, "speed_km_per_s": 3.3, "lifetime_ps": 36, "percent_of_heat": 2.1}], "heat_capacity_weighted_anharmonic_linewidth_percent_of_frequency": 3.2, "cubic_forces_at_classical_thermal_displacements_percent_of_harmonic": 19, "four_phonon_percent_of_heat_carrying_phonons_scattering": 8, "tunnelling_percent_of_conductivity": 7}, "structure": {"cell": {"a": 5.071, "b": 5.405, "c": 8.764}, "sites": [["In", "4e", 0, 0, 0.1959], ["Te", "2c", 0, 0.5, 0], ["O", "4g", 0.1925, 0.1966, 0], ["O", "8h", 0.2143, 0.653, 0.1576]], "relaxed_in": "r²SCAN", "starting_structure": "a calculated one from the Alexandria database"}, "ground_state": {"method": "r²SCAN", "program": "dft", "energy_above_hull_meV_per_atom": 40, "magnetic_order": "none"}, "notes_on_the_results": {"notes": ["The conductivity would be 9% higher without four-phonon scattering, and unchanged in the relaxation-time approximation.", "Our own correction for the longest sound waves, which phono3py's mesh samples poorly, gives 14% of the conductivity.", "The grains' walls are taken to scatter every phonon. The conductivity in grains includes 0.37 W/(m K) of tunnelling, which was calculated again with the walls' scattering added to the modes' widths. The values by axis within one grain include tunnelling.", "Tunnelling isn't calculated again for the mean values without four-phonon scattering and with one isotope of each element, but is held at 0.36 W/(m K).", "By the fitted force constants, the lowest optical mode at Γ is 76 cm⁻¹, moving the atoms mostly along a, with 78% of its kinetic energy on In and 22% on O (17% on O2); and the lowest mode of the waves that double the cell, at q = (0, 0, 1/2), is 48 cm⁻¹, moving the atoms mostly along a, with 59% of its kinetic energy on In, 24% on Te and 17% on O (12% on O2). A mode can be low because its atoms are heavy, so these shares needn't show which atom is held most loosely.", "A separate calculation of its harmonic spectrum, by frozen waves, found no imaginary mode at its own wavevectors.", "The remaining notes are on the crystal's structure and ground state.", "The crystal lies 40 meV per atom above another structure of this formula, one from the Materials Project in space group P321."]}, "run_times": {"this_property": ["Drawing of randomly displaced supercells: 2 s on 4 vCPUs (AMD EPYC).", "r²SCAN single point, 80 runs: from 6 s (54 atoms, 2×2×2 k-mesh) to 42 s (90 atoms, 2×2×2 k-mesh) on 16 vCPUs, summing to 16 min.", "r²SCAN single point, 2 runs (54 atoms, 6 k-points): 16 to 19 s each on 4 vCPUs (AMD EPYC).", "r²SCAN DFPT permittivity and Born charges with their ground state (18 atoms, 72 k-points, further k-points of its own for the field's response): 28 s on 16 vCPUs (AMD EPYC).", "phono3py and FourPhonon, phonon Boltzmann transport with three-phonon scattering and randomly sampled four-phonon processes, after a fit of force constants to given forces (18 atoms, 405 three-phonon q-points): 2.8 min on 16 vCPUs (Intel Xeon).", "Together these used 5.0 vCPU-hours."]}}